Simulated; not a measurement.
{"formula": "Cs4Bi2O5", "space_group": "Cm", "property": "refractive index and optical absorption", "method": {"name": "r²SCAN+rVV10 by independent particles, moved to HSE06's gap, without excitons, local fields, phonons or spin–orbit coupling", "program": "dft", "known_error": "In our tests on 54 crystals with direct gaps over 1.2 eV, it missed the refractive index measured below the gap by 3% on average, while Abbe numbers were about a quarter too high, and absorption near the edge was often only half the measured."}, "notes": ["If p, d or f levels of Bi form a band edge, spin–orbit coupling mixes them, which can brighten a weak or forbidden transition, though not one that parity forbids.", "The onsets share the error of HSE06's gap. In our tests on 150 semiconductors to which it gave 1 to 4 eV, HSE06 missed the measured gap by 0.3 eV on average, and was up to about 1 eV too narrow in ionic ones.", "Coordinates of k are in the reciprocal axes of the conventional cell.", "The remaining notes are on the crystal's structure and ground state.", "Without spin–orbit coupling, a wide gap in r²SCAN+rVV10 of an oxide of Bi is typically within about 10% of the measured edge of absorption."], "caution": "Some of these results are doubtful; see the notes after them.", "structure": {"cell": {"a": 10.449, "b": 6.966, "c": 8.296, "beta": 99.58}, "sites": [["Cs", "2a", 0, 0, 0], ["Cs", "2a", 0.0148, 0, 0.5197], ["Cs", "2a", 0.3318, 0, 0.3596], ["Cs", "2a", 0.6608, 0, 0.6415], ["Bi", "2a", 0.3617, 0, 0.8469], ["Bi", "2a", 0.6626, 0, 0.1901], ["O", "2a", 0.5621, 0, 0.9482], ["O", "4b", 0.072, 0.2776, 0.2812], ["O", "4b", 0.3747, 0.2191, 0.6907]], "relaxed_in": "r²SCAN+rVV10", "starting_structure": "a calculated one from the Open Quantum Materials Database"}, "values": {"refractive_index_at_long_wavelengths": 1.87, "electronic_permittivity": 3.51, "refractive_index_at_589_nm": 1.93, "refractive_index_at_589_nm_by_polarisation": {"along a": 1.89, "perpendicular to the ab plane": 1.95, "along b": 1.96}, "birefringence_at_long_wavelengths": 0.068, "birefringence_at_589_nm": 0.078, "abbe_number": 20, "onset_of_direct_absorption_at_1_per_μm_eV": 3.95, "onset_above_band_gap_eV": 0.02, "onset_of_direct_absorption_at_10_per_μm_eV": 4.11, "direct_absorption_at_589_nm_per_μm": 0, "efficiency_of_an_ideal_solar_cell_0.5_μm_thick_by_direct_absorption_percent": 0.0}, "ground_state": {"method": "r²SCAN+rVV10", "program": "dft", "energy_above_hull_meV_per_atom": 28, "magnetic_order": "none"}, "notes_on_the_results": {"notes": ["Every transition is moved up by 0.77 eV, which makes the least direct gap 3.93 eV, as in HSE06. That is also its band gap.", "The transition across r²SCAN+rVV10's least direct gap, at the zone-boundary point k = (0.5, 0.5, −0.5), is weak: its Kane energy 2|p|²/m is 0.17 eV, as a mean over polarisations. The first transition at that point whose mean Kane energy is 1 eV or more lies 2.30 eV higher.", "The polarisations' onsets lie close together: their spread, from where one reaches 1 per μm to where all do, is 0.05 eV.", "Up to 11 eV, the mean ε₂, smoothed by 0.1 eV, has peaks of 2.8 at 5.0 eV, 3.6 at 6.4 eV and 4.5 at 7.6 eV.", "Spin–orbit coupling, which is left out, narrows the least direct gap by 0.05 eV, and may move the onsets by as much."]}, "run_times": {"this_property": ["HSE06 single point with band energies (11 atoms, 18 k-points, bands at 4 k-points): 21 s on 16 vCPUs (Intel Xeon).", "r²SCAN+rVV10 single point with independent-particle optics (11 atoms, 60 k-points, 30-point k-mesh for the optics, 102 bands, k·p interpolation between the k-points): 95 s on 4 vCPUs (Intel Xeon).", "r²SCAN+rVV10 single point with independent-particle optics (11 atoms, 60 k-points, 1 k-point for the optics, 24 empty bands): 78 s on 4 vCPUs (Intel Xeon).", "Together these used 17 vCPU-minutes."]}}